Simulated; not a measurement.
{"formula": "MnPd14Al", "space_group": "P4/mmm", "property": "electric field gradients and quadrupole couplings", "method": {"name": "r²SCAN", "program": "our DFT code", "known_error": "In our tests on 74 crystals, none a known magnet or with a U, 83 quadrupole couplings lay typically 10% from the measured ones, but small ones can be far off, and in four salts with nearly degenerate d orbitals Fe's Mössbauer splittings were mostly 1.6 to 3 times too large."}, "notes": ["The gradients are for atoms at rest. Vzz is the tensor's principal value of largest size. A coupling is the size of eQVzz/h, for the isotope's tabulated quadrupole moment Q (Stone, IAEA, INDC(NDS)-0833, 2021). A site's number counts its element's sites in the structure's order.", "The gradients are those of the magnetic state, whose order, uneven filling of the orbitals or slight distortion can give a site a gradient or an asymmetry that the structure's symmetry forbids. Where it makes a site's atoms differ, the largest is given. An NQR line leaves out the hyperfine field of that order, which would split it.", "The remaining notes are on the crystal's structure and ground state.", "r²SCAN can give a metal moments that are too large, or that the real one lacks, and can choose the wrong order."], "caution": "Some of these results are doubtful; see the notes after them.", "structure": {"cell": {"a": 5.523, "c": 7.762}, "sites": [["Mn", "1a", 0, 0, 0], ["Pd", "1b", 0, 0, 0.5], ["Pd", "1d", 0.5, 0.5, 0.5], ["Pd", "2e", 0, 0.5, 0.5], ["Pd", "2f", 0, 0.5, 0], ["Pd", "8r", 0.2516, 0.2516, 0.2438], ["Al", "1c", 0.5, 0.5, 0]], "relaxed_in": "r²SCAN", "starting_structure": "a calculated one from the Alexandria database"}, "values": {"sites": {"Mn": {"Vzz_1e21_V_per_m2": -0.25, "asymmetry": 0.0, "isotope": "55Mn", "quadrupole_coupling_size_MHz": 2.0, "highest_NQR_line_MHz": 0.601}, "Pd1": {"Vzz_1e21_V_per_m2": -3.06, "asymmetry": 0.0, "isotope": "105Pd", "quadrupole_coupling_size_MHz": 48.9, "highest_NQR_line_MHz": 14.7}, "Pd2": {"Vzz_1e21_V_per_m2": -3.66, "asymmetry": 0.0, "isotope": "105Pd", "quadrupole_coupling_size_MHz": 58.4, "highest_NQR_line_MHz": 17.5}, "Pd3": {"Vzz_1e21_V_per_m2": null}, "Pd4": {"Vzz_1e21_V_per_m2": -2.02, "asymmetry": 0.08, "isotope": "105Pd", "quadrupole_coupling_size_MHz": 32.3, "highest_NQR_line_MHz": 9.67}, "Pd5": {"Vzz_1e21_V_per_m2": 0.94, "asymmetry": 0.32, "isotope": "105Pd", "quadrupole_coupling_size_MHz": 14.9, "highest_NQR_line_MHz": 4.4}, "Al": {"Vzz_1e21_V_per_m2": -0.4, "asymmetry": 0.0, "Vzz_axis": "along c", "isotope": "27Al", "quadrupole_coupling_size_MHz": 1.41, "highest_NQR_line_MHz": 0.424}}}, "ground_state": {"method": "r²SCAN", "program": "our DFT code", "energy_above_hull_meV_per_atom": 11, "magnetic_order": "antiferromagnetic"}, "notes_on_the_results": {"notes": ["In 10²¹ V/m², Vzz comes out as +0.3 (asymmetry 0.88) at Pd3. That isn't given as a value, since it changes much with the k-points.", "By Löwdin's projections, Al's p orbital along the axis of Vzz holds 0.72 electrons, and the two across it 0.71 each on average. These counts move charge from anions to cations, so they compare only between sites with like neighbours, and to about 0.03 electron. In our tests an imbalance of under 0.2 electron followed the gradient poorly.", "The gradient at Pd1, Pd2, Pd4 and Pd5 is what is left of large parts that cancel. In our repeats of gradients over 0.3 × 10²¹ V/m² that passed our other checks, our DFT code's and VASP's sizes differed by over a quarter at 3 of 36 sites of Pd and 12 of 55 of Pt.", "At Mn, Pd1, Pd2, Pd4 and Pd5, a coarser mesh of k-points may change the gradient by up to a quarter, or by 0.04 × 10²¹ V/m² where it is small.", "Where the asymmetry is near 1, Vzz's sign and axis say little."]}, "run_times": {"this_property": ["Our DFT code, r²SCAN single point with electric field gradients, 2 runs (32 atoms, spin-polarised): 62 s (128 k-points) and 1.8 min (256 k-points) on 16 vCPUs (Intel Xeon).", "Our DFT code, r²SCAN single point (32 atoms, 384 k-points, spin-polarised): 3.2 min on 16 vCPUs (Intel Xeon).", "Together these used 96 vCPU-minutes."]}}